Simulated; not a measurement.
{"material": "amorphous Mg₃₆Al₃₃Si₃₁ oxide", "family": "silicate glasses and oxynitrides", "design": {"base": "Si", "second": "Al", "second_percent": 33, "third": "Mg", "third_percent": 36, "fourth": null, "fourth_percent": 0, "nitrogen": 0}, "nominal_atomic_percent": {"Al": 13.33, "Mg": 14.55, "O": 59.6, "Si": 12.53}, "method": "The learned potential PET-MAD-S 1.6 cooled 6 melts of about 103 atoms (starting temperature 3400 to 4000 K) at 76 to 88 K/ps, with its pressure corrected to DFT's, to 45% of their starting temperature, and then to 300 K in a few ps. r²SCAN+rVV10 then relaxed each glass's atoms and volume at 0 K. Springs kept the hot anions from pairing. So fast a quench leaves more disorder than a real glass has, and the composition may really crystallise or unmix. VASP then calculated the cells in r²SCAN+rVV10 at one k-point, without spin. A cell counts as relaxed if no force is over 0.15 eV/Å. A learned potential proposes how the ions follow a strain or a field, and directions in which it slides are pinned. That can leave one cell's modulus a fifth too high. The moduli are Voigt's averages, an upper bound. Neighbours are counted within 1.32 times the cation's usual distance to its three nearest anions, and their means are over the cations. The mean bond length averages each kind of bond's median. The formation energy is from the elements' crystals and molecules, whose runs had their own cutoff and k-meshes, with no correction. The electrons' responses are plain r²SCAN's. The spectrum is of independent electrons on a finer mesh, with the empty bands raised by HSE06's shift. Tauc's line is fitted where α is 30,000 to 200,000 per cm, and no gap is given where it ends well below the cells' lowest transitions. The index is at 633 nm, from ε∞ in a finite field, with that spectrum's dispersion.", "check_against_measurements": {"summary": "Against measurements on dense films and bulk glasses of oxides and oxynitrides, this method's mean error, and its root-mean-square error in a change, were: density 1% low and 5% (45 cases); Young's modulus 18% low and 21% (29 cases); index 1% high and 3% (34 cases); dielectric constant κ 3% low and 37% (76 cases); Tauc gap 13% low and 23% (31 cases, and 1 with no value). Over amorphous materials of all sorts, they were 1% high and 2% for 50 bond lengths, and 1% high and 13% for 53 coordination numbers. No formation energy or thermal conductivity was compared.", "properties": {"density": {"bar": "met", "least_change_taken_as_resolved": "12%"}, "Young's modulus": {"bar": "missed, with an error in a change of 21% (23% among films), against a bar of 11% and 64% for predicting no change", "least_change_taken_as_resolved": "26%"}, "refractive index": {"bar": "missed, with an error in a change of 4.1% among films, against a bar of 3.5% and 19% for predicting no change", "least_change_taken_as_resolved": "7%"}, "dielectric constant κ": {"bar": "missed, with an error in a change of 37% (45% among films), against a bar of 15% and 90% for predicting no change", "least_change_taken_as_resolved": "57%"}, "Tauc gap": {"bar": "missed, with an error in a change of 23%, against a bar of 9% and 39% for predicting no change", "least_change_taken_as_resolved": "26%"}, "mean bond length": {"bar": "missed, with an error in a change of 2.7% among films, against a bar of 2% and 22% for predicting no change", "least_change_taken_as_resolved": "4%"}, "mean coordination number": {"bar": "missed, with an error in a change of 13% (15% among films), against a bar of 10% and 69% for predicting no change", "least_change_taken_as_resolved": "17%"}}}, "density_g_per_cm3": {"mean": 2.894, "standard_error": 0.028, "cells": 6}, "youngs_modulus_gpa": {"mean": 112.434, "standard_error": 4.065, "cells": 6}, "refractive_index": {"mean": 1.622, "standard_error": 0.004, "cells": 4}, "static_dielectric_constant": {"mean": 7.665, "standard_error": 0.19, "cells": 4}, "tauc_gap_ev": {"mean": 5.722, "standard_error": 0.061, "cells": 4}, "mean_coordination": {"mean": 4.428, "standard_error": 0.06, "cells": 6}, "mean_bond_length_angstrom": {"mean": 1.843, "standard_error": 0.008, "cells": 6}, "formation_energy_ev_per_atom": {"mean": -3.067, "standard_error": 0.007, "cells": 6}, "reuss_lower_bound_on_youngs_modulus_gpa": 104.754, "neighbours": {"Al": {"O": {"number": 4.341, "median_distance_angstrom": 1.788}}, "Mg": {"O": {"number": 4.878, "median_distance_angstrom": 2.038}}, "O": {"Al": {"number": 0.965, "median_distance_angstrom": 1.788}, "Mg": {"number": 1.19, "median_distance_angstrom": 2.038}, "Si": {"number": 0.846, "median_distance_angstrom": 1.63}}, "Si": {"O": {"number": 4.0, "median_distance_angstrom": 1.63}}}, "spectrum": {"note": "Near and below the gap it includes the defect states that so fast a quench leaves.", "photon_energy_ev": [4.7, 5.2, 5.7, 6.2, 6.7, 7.2, 7.7, 8.2, 8.7], "epsilon_2": [0.0, 0.001, 0.017, 0.066, 0.163, 0.307, 0.547, 0.745, 0.912]}, "notes_on_the_results": {"remarks": ["HSE06's highest filled and lowest empty levels at Γ, which may be a defect's, lie 5.59, 5.69, 5.04, 5.41 eV apart in the cells. It puts the six levels on each side of the gap 1.14 eV further apart, on average, than r²SCAN does.", "Tauc's line is fitted to the cells' mean r²SCAN spectrum of independent electrons, raised by that much, where α is 30,000 to 200,000 cm⁻¹. α first reaches 10,000 cm⁻¹ at 6.15 eV and 100,000 cm⁻¹ at 7.60 eV.", "The cells' own indices are 1.632, 1.620, 1.627, 1.611, and those cells' mean density is 2.915 g/cm³."]}, "run_times": ["melt and quench on the learned potential PET-MAD-S 1.6 (with VASP's single points, to correct its pressure), 6 runs (99 to 104 atoms): 6,436 to 7,149 s each on 4 vCPUs (AMD EPYC).", "r²SCAN+rVV10 relaxation in VASP, 6 runs (99 to 104 atoms): 206 to 388 s each on 16 vCPUs (AMD EPYC, Intel Xeon).", "r²SCAN response to a field in VASP, 4 runs (104 atoms): 504 to 1,086 s each on 16 vCPUs (AMD EPYC, Intel Xeon).", "r²SCAN+rVV10 force constants in VASP, 4 runs (104 atoms): 463 to 647 s each on 16 vCPUs (AMD EPYC, Intel Xeon).", "r²SCAN+rVV10 elastic constants in VASP, 6 runs (99 to 104 atoms): 542 to 766 s each on 16 vCPUs (AMD EPYC, Intel Xeon).", "HSE06 levels in VASP, 4 runs (104 atoms): 109 to 184 s each on 16 vCPUs (AMD EPYC, Intel Xeon).", "r²SCAN optical spectrum in VASP, 4 runs (104 atoms): 435 to 548 s each on 16 vCPUs (AMD EPYC, Intel Xeon)."]}